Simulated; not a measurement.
{"formula": "Rb2NaMgCl5", "space_group": "Cmc2_1", "property": "effective masses", "method": {"name": "r²SCAN+rVV10 without spin–orbit coupling or phonons, as the bare bands' conductivity masses, averaged over each edge's carriers at 300 K", "program": "The DFT code and BoltzTraP2 26.3.1", "known_error": "We have no test on bands as narrow as its holes', whose masses depend strongly on the functional, and whose real carriers often hop as small polarons, while in our tests the electrons' masses of 12 semiconductors were 8% off HSE06's."}, "notes": ["A carrier's mass is the harmonic mean over directions.", "The distance to the next band is the least at one k-point, among the states within 0.1 eV of the edge.", "Values are capped at 50 mₑ. A heavier mass is only rough, and the interpolation's noise can make it far too light.", "The remaining notes are on the crystal's structure and ground state.", "The gap of a halide in r²SCAN+rVV10 is typically 25 to 35% too narrow, by our tests."], "caution": "The crystal's structure or ground state is in some doubt; see the notes after the results.", "structure": {"cell": {"a": 3.983, "b": 17.467, "c": 14.201}, "sites": [["Rb", "4a", 0, 0.0943, 0], ["Rb", "4a", 0, 0.1464, 0.3727], ["Na", "4a", 0, 0.4679, 0.2142], ["Mg", "4a", 0, 0.2135, 0.649], ["Cl", "4a", 0, 0.075, 0.6071], ["Cl", "4a", 0, 0.2722, 0.0303], ["Cl", "4a", 0, 0.3099, 0.2639], ["Cl", "4a", 0, 0.3538, 0.6777], ["Cl", "4a", 0, 0.4925, 0.8872]], "relaxed_in": "r²SCAN+rVV10", "starting_structure": "a calculated one from the Alexandria database"}, "values": {"electron_mass_mₑ": 0.44, "electron_masses_by_direction_mₑ": {"along a": 0.4, "along b": 0.45, "along c": 0.47}, "electron_density_of_states_mass_mₑ": 0.43, "effective_density_of_conduction_states_at_300_K_per_cm3": 7.1e+18, "conduction_bottom_at": "Γ", "distance_to_the_next_conduction_band_eV": 0.62, "hole_mass_mₑ": 4.0, "hole_masses_by_direction_mₑ": {"along a": 1.4, "along c": "over 50", "along b": "over 50"}, "hole_density_of_states_mass_mₑ": 7.9, "effective_density_of_valence_states_at_300_K_per_cm3": 5.6e+20, "valence_top_at": "Γ", "distance_to_the_next_valence_band_eV": 0.0}, "ground_state": {"method": "r²SCAN+rVV10", "program": "dft", "energy_above_hull_meV_per_atom": 73, "magnetic_order": "none"}, "notes_on_the_results": {"notes": ["Holes, whose edge lies at Γ: 1.36 mₑ along a, 240 along c and 310 along b, with a harmonic mean of 4.03. Their density-of-states mass, with all bands and valleys, is 7.94 mₑ. At the edge's own wavevector, the next band lies 0.02 eV lower. Among the states within 0.1 eV of the edge, that vertical distance falls to zero.", "The remaining notes are on the crystal's structure and ground state.", "The crystal's relaxation moved far from the starting structure."]}, "run_times": {"this_property": ["r²SCAN+rVV10 single point with band energies, 6 runs (18 atoms, 20 k-points): from 18 s (bands at 47 k-points) to 83 s (bands at 320 k-points) on 16 vCPUs (Intel Xeon), summing to 4.0 min.", "BoltzTraP2, band interpolation and Boltzmann transport (18 atoms, 11 bands, 253 irreducible k-points): 11 s on 4 vCPUs (AMD EPYC).", "Together these used 65 vCPU-minutes."]}}